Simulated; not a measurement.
{"formula": "Ba2Sc2O5", "space_group": "Ima2", "property": "spontaneous polarisation and its reversal", "method": {"name": "r²SCAN, by the Berry phase along a path from a relaxed non-polar structure, at 0 K", "program": "The DFT code, with our own scripts for that structure, the path, the branch and the barrier", "known_error": "In our tests on 22 ferroelectric phases, the polarisation at 0 K was typically 28% from the one measured at finite temperature and usually too high, by half or more in all five with barriers under 5 meV per atom. At worst it was 6.6 times the measured one in SrBi₂Ta₂O₉ and 3.5 times in Sn₂P₂S₆, or 1.9 and 2.3 times other published values, which we took up only after seeing those misses. No measurement tests the barrier or the field."}, "notes": ["The polarisation is the change from the reference, a non-polar structure halfway to the reversed crystal, on the one branch that the Berry phase follows over 6 points of a path from there to the crystal, which are interpolated and not relaxed. It is the charge that this route carries, and one that moves other atoms, or turns whole molecules, can give another size or the opposite sign.", "The reference was relaxed with its symmetry held, and is given with its own axes, origin and order of sites.", "The reference is the top of the path. Another route could be easier.", "The ideal field comes from the path's steepest slope of the energy against the polarisation, with the whole crystal turning over at once. Real crystals switch at far lower fields, by moving the walls between domains, if they don't break down first.", "Of five far references that were found, DFT was given only the two that a learned potential, PET-OMat, chose after relaxing each itself. No value here is the potential's.", "References were sought only in the crystal's primitive cell. An antipolar order that needs a larger cell wasn't tried, and could lie far lower, even below the crystal.", "The remaining notes are on the crystal's structure and ground state.", "The gap in r²SCAN is typically 20 to 30% too narrow, by our tests."], "caution": "Some of these results are doubtful; see the notes after them.", "values": {"spontaneous_polarisation_μC_per_cm2": 3.7, "switching_barrier_upper_bound_meV_per_atom": 12.4, "polar_well_depth_upper_bound_meV_per_atom": 12.4, "ideal_switching_field_upper_bound_MV_per_cm": 50.1, "its_components_along_the_axes_μC_per_cm2": {"c": -3.7}, "quanta_between_branches_μC_per_cm2": {"c": 32.4}, "shifts_along_the_polarisation_Å": {"Ba": 0.08, "Sc1": 0.1, "Sc2": -0.08, "O1": -0.5, "O2": 0.08, "O3": 0.16}, "reference_band_gap_eV": 2.81, "reference_energy_above_the_crystal_meV_per_atom": 12.4, "reference_structure": {"space_group": "Imma", "cell": {"a": 6.001, "b": 16.012, "c": 6.076}, "sites": [["Ba", "8h", 0, 0.1126, 0.5009], ["Sc", "4a", 0, 0, 0], ["Sc", "4e", 0, 0.25, 0.0482], ["O", "4c", 0.25, 0.25, 0.25], ["O", "8g", 0.25, 0.0118, 0.25], ["O", "8h", 0, 0.1355, 0.9278]]}}, "structure": {"cell": {"a": 16.311, "b": 6.064, "c": 5.935}, "sites": [["Ba", "8c", 0.109, 0.0136, 0], ["Sc", "4a", 0, 0, 0.497], ["Sc", "4b", 0.25, 0.5676, 0.0267], ["O", "4b", 0.25, 0.6573, 0.3466], ["O", "8c", 0.0076, 0.7469, 0.2489], ["O", "8c", 0.1372, 0.0493, 0.4856]], "relaxed_in": "r²SCAN", "starting_structure": "a calculated one from the Alexandria database"}, "ground_state": {"method": "r²SCAN", "program": "dft", "energy_above_hull_meV_per_atom": 33, "magnetic_order": "none"}, "notes_on_the_results": {"notes": ["The shifts of the crystal's sites run from the reference to the crystal, and are measured from the mean of the O atoms. The largest shift in any direction is 0.75 Å, of O.", "The path has a gap at every point that was calculated.", "Another reference, in space group Imma, lies 101 meV per atom above the crystal. Its unrelaxed path's barrier is 101 meV per atom. By that route the polarisation would be 28.7 μC/cm² along +c, since other atoms end in other places, and so more or less charge is carried across the crystal.", "The search went on to far references, which take a large shear, or a shift of over 1.2 Å for some atom or 0.56 Å as a root mean square. Their paths' values are printed only for comparison, since a real crystal may well not switch by so long a route.", "A far one, in space group P4/mmm, lies 14.8 meV per atom above the crystal. Its unrelaxed path's barrier is 163 meV per atom, and it carries 36.1 μC/cm².", "A far one, in space group Imma, lies 12.4 meV per atom above the crystal. Its unrelaxed path's barrier is 393 meV per atom, and it carries 68.5 μC/cm².", "The remaining notes are on the crystal's structure and ground state.", "Another structure of this formula, one from the Materials Project in space group Pbam, lies 15 meV per atom below the crystal."]}, "run_times": {"this_property": ["r²SCAN relaxation, 2 runs (18 atoms, 32 k-points): 21 s (7 steps) and 27 s (9 steps) on 4 vCPUs (AMD EPYC).", "r²SCAN relaxation, 6 runs (18 atoms): from 7 s (32 k-points, 3 steps) to 14 s (32 k-points, 11 steps) on 16 vCPUs (AMD EPYC), summing to 65 s.", "r²SCAN single point, 3 runs: from 18 s (9 atoms, 300 k-points) to 22 s (18 atoms, 144 k-points) on 4 vCPUs (AMD EPYC), summing to 62 s.", "r²SCAN single point with band energies, 3 runs (18 atoms, 32 k-points): from 8 s (bands at 60 k-points) to 12 s (bands at 85 k-points) on 16 vCPUs (AMD EPYC), summing to 30 s.", "r²SCAN single point with band energies, 5 runs: from 9 s (9 atoms, 64 k-points, bands at 5 k-points) to 16 s (9 atoms, 64 k-points, bands at 133 k-points) on 4 vCPUs (AMD EPYC), summing to 62 s.", "r²SCAN single point with Berry-phase polarisation, 11 runs (18 atoms, 5×5×5 k-mesh): 67 to 96 s each on 4 vCPUs (AMD EPYC), summing to 15 min.", "r²SCAN single point with Berry-phase polarisation, 19 runs (18 atoms, 5×5×5 k-mesh): 29 to 52 s each on 16 vCPUs (AMD EPYC), summing to 13 min.", "The learned potential PET-OMat, screening of polarisation-switching paths (18 atoms, 5 paths): 16 s on 4 vCPUs (Intel Xeon).", "Together these used 5.1 vCPU-hours."]}}